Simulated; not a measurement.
{"formula": "Nd2O3", "space_group": "Ia-3", "property": "lattice thermal conductivity", "of": {"temperature_K": 600}, "method": {"name": "the phonons' Boltzmann equation with three-phonon, four-phonon and isotope scattering, and wave-like tunnelling between branches, on forces from r²SCAN", "program": "Our DFT code, phono3py 4.13 and FourPhonon 1.3, with our own scripts for the force constants", "known_error": "In our test of r²SCAN near 300 K on 44 crystals that are bonded in three dimensions, it lay typically 13% above single crystals' measured values and 50% above polycrystals', and one in ten was off by a factor of 2."}, "notes": ["The conductivity is a mean over directions, for the perfect lattice as it is at 0 K, whether or not that survives to this temperature.", "The force constants were fitted to the forces in 36 randomly displaced supercells, with Born charges found by perturbation theory in our DFT code with r²SCAN.", "The strongest bonds set the cubic forces' share, which says little of a loosely held atom.", "The carriers' medians are weighted by the heat that each mode carries, and that of the free path needn't be the product of the other two. These medians follow whichever modes still carry the heat, so more scattering can raise them.", "Branches are counted from the lowest at each wavevector.", "The phonons' mesh has 125 wavevectors, and a listed mode's share of the heat is that of all its equivalent wavevectors together. The modes nearest Γ also stand for the longer waves that the mesh misses, so their shares, and those of the lowest frequencies, depend on the mesh.", "Tunnelling between branches is in the conductivity, and is left out of the shares of the heat and of the medians.", "The 4f levels of Nd, which scatter phonons and hold heat in a real crystal, are left out.", "An element's sites are numbered in the order in which the structure lists them.", "Wavevectors q are in the reciprocal axes of the conventional cell.", "Our tests of these vibrations against measurement had no crystal with a partly filled 4f shell in the core.", "The remaining notes are on the crystal's structure and ground state.", "Nd is calculated as trivalent, with its 4f electrons held in the core, so their moment and levels are left out. Its PAW file is pslibrary's, regenerated with an added f projector that was set by agreement with VASP.", "The gap in r²SCAN is usually too narrow, but the 4f levels that are left out, above all Pr's and Tb's, can really lie inside a wide gap, and make the real one narrower still."], "structure": {"cell": {"a": 11.14}, "sites": [["Nd", "8a", 0, 0, 0], ["Nd", "24d", 0.2807, 0, 0.25], ["O", "48e", 0.1004, 0.1406, 0.6286]], "relaxed_in": "r²SCAN", "starting_structure": "a calculated one from the Materials Project"}, "values": {"conductivity_W_per_m_K": 4.8, "isotopically_pure_conductivity_W_per_m_K": 4.9, "conductivity_in_100_nm_grains_W_per_m_K": 3.1, "frequency_below_which_heat_is_carried_in_100_nm_grains_cm-1": {"50%": 55, "90%": 133}, "percent_of_heat_by_the_lowest_three_branches_in_100_nm_grains": 63, "lattice_thermal_diffusivity_mm2_per_s": 2.1, "isochoric_heat_capacity_MJ_per_m3_K": 2.29, "heat_carriers": {"median_free_path_nm": 69, "median_speed_km_per_s": 2.7, "median_lifetime_ps": 21, "percent_of_heat_capacity_that_carries_half_the_heat": 0.5}, "frequency_below_which_heat_is_carried_cm-1": {"50%": 44, "90%": 106}, "percent_of_heat_by_frequency_cm-1": {"0 to 40": 35, "40 to 60": 36, "60 to 80": 15, "80 to 100": 3, "100 to 120": 4, "120 to 140": 3, "over 140": 5}, "percent_of_heat_by_branch": {"1": 31, "2": 23, "3": 23, "4": 1, "5": 2, "6": 4, "7 to 120": 17}, "modes_that_carry_the_most_heat": [{"branch": 3, "at": "q = (1/5, 1/5, 0)", "equivalent_wavevectors": 12, "frequency_cm-1": 47, "speed_km_per_s": 5.4, "lifetime_ps": 22, "percent_of_heat": 16.2}, {"branch": 1, "at": "q = (1/5, 1/5, 0)", "equivalent_wavevectors": 12, "frequency_cm-1": 22, "speed_km_per_s": 2.5, "lifetime_ps": 89, "percent_of_heat": 14.0}, {"branch": 2, "at": "q = (1/5, 1/5, 0)", "equivalent_wavevectors": 12, "frequency_cm-1": 26, "speed_km_per_s": 3.1, "lifetime_ps": 39, "percent_of_heat": 9.5}, {"branch": 1, "at": "q = (2/5, 1/5, 1/5)", "equivalent_wavevectors": 24, "frequency_cm-1": 39, "speed_km_per_s": 2.7, "lifetime_ps": 26, "percent_of_heat": 7.1}, {"branch": 2, "at": "q = (2/5, 1/5, 1/5)", "equivalent_wavevectors": 24, "frequency_cm-1": 40, "speed_km_per_s": 2.6, "lifetime_ps": 21, "percent_of_heat": 5.3}, {"branch": 3, "at": "q = (2/5, 0, 0)", "equivalent_wavevectors": 6, "frequency_cm-1": 64, "speed_km_per_s": 5.1, "lifetime_ps": 16, "percent_of_heat": 4.5}, {"branch": 6, "at": "q = (2/5, 1/5, 1/5)", "equivalent_wavevectors": 24, "frequency_cm-1": 79, "speed_km_per_s": 3.5, "lifetime_ps": 7.1, "percent_of_heat": 3.2}, {"branch": 1, "at": "q = (2/5, 0, 0)", "equivalent_wavevectors": 6, "frequency_cm-1": 36, "speed_km_per_s": 2.9, "lifetime_ps": 25, "percent_of_heat": 2.2}], "heat_capacity_weighted_anharmonic_linewidth_percent_of_frequency": 3.7, "cubic_forces_at_classical_thermal_displacements_percent_of_harmonic": 22, "four_phonon_percent_of_heat_carrying_phonons_scattering": 5, "tunnelling_percent_of_conductivity": 17}, "ground_state": {"method": "r²SCAN", "program": "our DFT code", "energy_above_hull_meV_per_atom": 0, "magnetic_order_without_4f_moments": "none"}, "notes_on_the_results": {"notes": ["The conductivity would be 4% higher without four-phonon scattering, and 1% higher in the relaxation-time approximation.", "Our own correction for the longest sound waves, which phono3py's mesh samples poorly, gives 17% of the conductivity.", "The grains' walls are taken to scatter every phonon. The conductivity in grains includes 0.80 W/(m K) of tunnelling, which was calculated again with the walls' scattering added to the modes' widths.", "Tunnelling isn't calculated again for the mean values without four-phonon scattering and with one isotope of each element, but is held at 0.80 W/(m K).", "By the fitted force constants, the lowest optical mode at Γ is 77 cm⁻¹, with 95% of its kinetic energy on Nd (71% on Nd1 and 24% on Nd2); and the lowest mode of the waves that double the cell, at N, is 51 cm⁻¹, moving the atoms mostly across the wavevector, with 89% of its kinetic energy on Nd (63% on Nd2 and 26% on Nd1) and 11% on O. A mode can be low because its atoms are heavy, so these shares needn't show which atom is held most loosely.", "A separate calculation of its harmonic spectrum, by frozen waves, found no imaginary mode at its own wavevectors."]}, "run_times": {"this_property": ["Drawing of randomly displaced supercells: 3 s on 4 vCPUs (AMD EPYC).", "Our DFT code, r²SCAN single point, 40 runs: from 18 s (120 atoms, 2 k-points) to 86 s (200 atoms, 2 k-points) on 16 vCPUs (AMD EPYC), summing to 29 min.", "Our DFT code, r²SCAN DFPT permittivity and Born charges with their ground state (40 atoms, 3×3×3 k-mesh): 97 s on 16 vCPUs (AMD EPYC).", "phono3py and FourPhonon, phonon Boltzmann transport with three-phonon scattering and randomly sampled four-phonon processes, after a fit of force constants to given forces (40 atoms, 125 three-phonon q-points): 2.5 min on 16 vCPUs (AMD EPYC).", "Together these used 8.7 vCPU-hours."]}}